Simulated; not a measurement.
{"what": "The passage of one Pt atom through monolayer h-BN with a Stone–Wales defect.", "series": ["Metals through monolayer h-BN with a Stone–Wales defect (the metal changes)", "Pt through openings in monolayer h-BN (the opening changes)", "Pt through sheets with a Stone–Wales defect (the sheet changes)"], "method": "Plane-wave PAW DFT in our DFT code, with a smooth cutoff about 570 eV, Gaussian smearing of 0.01 eV, a dipole correction and a search for lower electronic states at each minimum and top. Structures, and every value that names no other method, are from r²SCAN+rVV10 on Γ alone, at its own lattice constant. The values of HSE06+rVV10, rev-vdW-DF2, RPBE are single points at those structures, and not their own minima or saddles. HSE06's rVV10 has our DFT code's own fitted damping. RPBE has no dispersion. The periodic cell is neutral, with one guest, and the sheet free-standing, with no substrate, metal film or field. Energies are static, with no zero-point or thermal terms, and with collinear spin and no spin–orbit coupling.", "search": "The learned potential PET-MAD-S 1.6 proposed the structures: it dropped the atom on up to ten spots of each face (or of one, where they're alike) and put it at 16 random places in the sheet, all within 2.5 Å of the defect's middle, and relaxed 15 ways through, of which 3 had their minima relaxed in DFT. The minima and tops given here were then relaxed in r²SCAN+rVV10, with every atom free and the cell fixed, the tops by a climbing elastic band. The atom was also dropped into the widest channel in r²SCAN+rVV10 itself. The path is the lowest over all those hops, which may be joined through copies by symmetry. Hops that looked far lower than the highest weren't climbed. No path was tried on which the atom stays behind in place of one of the sheet's, so a lower route may exist.", "lab_check": "The barriers are unchecked, as we found no measured one for a metal's passage through a known opening. Against related measurements, mostly on supported sheets or bulk crystals, r²SCAN+rVV10 missed two of our marks. Taking a top under the free atom's energy plus 0.3 eV as passable, it gave 4 of 5 reported outcomes (3 of them inferred with DFT's help), but not the only one that was blocked, Au at bilayer silica. For K on graphene it gave a binding 46% (0.46 eV) stronger, and a height just over 7% lower, than those on graphite, against marks of 25% and 7%. It met our marks on 6 bond lengths in graphene's holes (1.2% off on average; 4 are EXAFS fits of N-doped carbon powders) and on adatoms' sites and magnetism (5 of 6 right, but not Co's site).", "known_errors": "The search can miss a lower path or minimum. A second one, with other random starts and twice the effort, moved 5 of 58 random cases' barriers by over 0.1 eV: one down by 0.4 eV (53%), and four up by 8 to 14%. Another learned potential led DFT to a barrier over 0.1 eV lower in 2 of 27 (by 4 to 5%), and to such a deeper minimum in 1 of 28 (by 7% of its binding). Cells about twice as large moved 10 barriers by 0.05 eV on average (1.5% of their mean, but 45% of the smallest), and their binding energies by up to 7%, though the cases that depend most on the k-mesh weren't among them. In 4 cases VASP, on the same structures, differed by up to 0.02 eV in the barrier (at most 8%) and up to 0.13 eV in the binding energy (29% of that one).", "definitions": "A minimum counts if the guest has pulled none of the sheet's atoms from its place and lies within 3.3 Å of the defect's axis, or else only where no other was found. A landing is the lowest such one that an atom dropped from that side relaxed into, which can lie within the sheet, or at which the proposed paths stopped at over 0.5 Å from the middle on that side, if the way from there has the same top. A barrier is the path's top over that landing, so it leaves out the energy to get away again afterwards. The binding energy is the free atom's and the empty sheet's, less that of the deepest minimum that counts, which needn't lie on the path. A height is over the sheet's middle plane, as that lies about the atom. The solid metal is fcc Pt.", "empty_sheet": {"cell": "B36N36", "unstrained_lattice_constant_A": 2.499, "faces_are_alike": false, "widest_straight_channel_radius_to_the_nuclei_A": 1.52, "buckling_A": 1.64, "cell_moment_muB": {"r²SCAN+rVV10": 0.0, "HSE06+rVV10": 0.0, "rev-vdW-DF2": 0.0, "RPBE": 0.0}, "highest_filled_and_lowest_empty_level_from_the_upper_vacuum_eV": {"r²SCAN+rVV10": [-5.66, -1.74], "HSE06+rVV10": [-6.22, -1.52]}, "about": "This is the lowest form that was found from starts near the plain cut. One whose atoms have hopped to other sites could be lower.", "largest_move_as_the_opening_relaxed_A": 0.89}, "free_atom_moment_muB": {"r²SCAN+rVV10": 2.0, "HSE06+rVV10": 2.0, "rev-vdW-DF2": 2.0, "RPBE": 2.0}, "outcome": "In the atom's deepest minimum the rotated bond has turned back, so the defect is gone, which gains the sheet alone 7.2 eV in r²SCAN+rVV10. The lowest path that was found goes by way of that healed sheet, so its top is no barrier for passing through the defect, and neither that nor a binding energy is given.", "landing_from_above": {"height_A": 2.01, "nearest_neighbours_A": {"N": [2.0]}, "guest_hirshfeld_moment_muB": 0.0, "guest_bader_charge_e": -0.1, "sheet_bonds_opened": ["B–B from 1.69 to 2.48 Å", "N–N from 1.45 to 2.51 Å"], "sheet_bonds_made": ["B–N from 2.47 to 1.48 Å", "B–N from 2.64 to 1.44 Å"], "largest_move_of_a_sheet_atom_A": 1.05, "cell_moment_muB": {"r²SCAN+rVV10": 0.0, "HSE06+rVV10": 0.0, "rev-vdW-DF2": 0.0, "RPBE": 0.0}, "highest_filled_and_lowest_empty_level_from_the_upper_vacuum_eV": {"r²SCAN+rVV10": [-5.37, -3.27], "HSE06+rVV10": [-5.75, -2.87]}}, "landing_from_below": {"height_A": -2.01, "nearest_neighbours_A": {"N": [2.0]}, "guest_hirshfeld_moment_muB": 0.0, "guest_bader_charge_e": -0.1, "sheet_bonds_opened": ["B–B from 1.69 to 2.48 Å", "N–N from 1.45 to 2.51 Å"], "sheet_bonds_made": ["B–N from 2.47 to 1.48 Å", "B–N from 2.64 to 1.44 Å"], "largest_move_of_a_sheet_atom_A": 1.07, "cell_moment_muB": {"r²SCAN+rVV10": 0.0, "HSE06+rVV10": 0.0, "rev-vdW-DF2": 0.0, "RPBE": 0.0}, "highest_filled_and_lowest_empty_level_from_the_upper_vacuum_eV": {"r²SCAN+rVV10": [-5.44, -3.34], "HSE06+rVV10": [-5.86, -2.98]}}, "top_of_the_path": {"height_A": 0.31, "nearest_neighbours_A": {"B": [1.89, 1.91, 2.05]}, "guest_hirshfeld_moment_muB": 0.0, "guest_bader_charge_e": -1.05, "sheet_bonds_opened": ["B–B from 1.69 to 3.45 Å", "B–N from 1.49 to 3.60 Å"], "largest_move_of_a_sheet_atom_A": 2.68, "cell_moment_muB": {"r²SCAN+rVV10": 0.0, "HSE06+rVV10": 0.0, "rev-vdW-DF2": 0.0, "RPBE": 0.0}, "highest_filled_and_lowest_empty_level_from_the_upper_vacuum_eV": {"r²SCAN+rVV10": [-5.17, -2.35], "HSE06+rVV10": [-5.73, -2.12]}, "energy_of_bending_the_sheet_alone_eV": 5.81}, "path": {"about": "From above to below, in r²SCAN+rVV10. Energies count from the landing from above, and the images' include the smearing's entropy.", "steps": [{"minimum_eV": 0.0, "height_A": 2.01, "nearest_neighbours_A": {"N": [2.0]}}, {"hop": "not climbed, as it looked far lower than the highest"}, {"minimum_eV": 0.0, "height_A": 2.01, "nearest_neighbours_A": {"N": [2.0]}}, {"hop": "not climbed, as it looked far lower than the highest"}, {"minimum_eV": 4.85, "height_A": 2.14, "nearest_neighbours_A": {"B": [1.97, 1.97]}}, {"hop": "climbed", "top_eV": 6.8, "images_height_A": [2.14, 2.08, 1.66, 1.37, 1.31, 1.33], "images_eV": [4.85, 4.98, 6.8, 5.83, 5.47, 5.23], "images_cell_moment_muB": [0, 0, 0, 0, 0, 0]}, {"minimum_eV": 5.23, "height_A": 1.33, "nearest_neighbours_A": {"B": [1.98, 1.98, 2.03]}}, {"hop": "climbed", "top_eV": 7.45, "images_height_A": [1.33, 1.24, 0.31, -1.24, -1.55, -1.71, -1.86, -1.97, -2.14], "images_eV": [5.23, 5.49, 7.45, 6.01, 5.47, 5.2, 0.42, 5.12, 4.85], "images_cell_moment_muB": [0, 0, 0, 0, 0, 0, 0, 0, 0], "its_dips_relaxed": [{"minimum_eV": 0.0, "height_A": -2.01, "nearest_neighbours_A": {"N": [2.0]}}]}, {"minimum_eV": 4.85, "height_A": -2.14, "nearest_neighbours_A": {"B": [1.96, 1.97]}}, {"hop": "not climbed, as it looked far lower than the highest"}, {"minimum_eV": 0.0, "height_A": -2.01, "nearest_neighbours_A": {"N": [2.0]}}, {"hop": "not climbed, as it looked far lower than the highest"}, {"minimum_eV": 0.0, "height_A": -2.01, "nearest_neighbours_A": {"N": [2.0]}}], "crosses_this_far_from_the_axis_A": 0.4, "higher_paths_tops_eV": [7.48, 7.74]}, "structures": {"about": "Cartesian positions in Å, from r²SCAN+rVV10, of the guest and of 24 of the sheet's atoms about its way.", "cell": [[14.996, 0.0, 0.0], [-7.498, 12.987, 0.0], [0.0, 0.0, 14.0]], "empty": ["B -0.38 -0.44 -0.41", "N 0.29 0.62 0.12", "B -1.72 2.45 0.18", "N -0.36 1.90 0.38", "N -1.79 3.93 0.28", "B 1.82 -3.98 -0.34", "B 0.43 -1.92 -0.59", "N 1.75 -2.51 -0.36", "B 1.76 0.66 0.34", "N 2.94 -0.26 0.14", "B 0.75 2.72 0.72", "N 1.98 1.99 0.79", "N 0.67 4.13 0.76", "B 2.96 -1.73 -0.09", "B 4.28 0.40 0.23", "B 3.22 2.64 0.67", "N -4.33 -0.40 -0.32", "N -3.21 -2.63 -0.62", "B -3.01 0.27 -0.32", "N -1.82 -0.55 -0.58", "N -2.97 1.72 -0.06", "B -0.67 -4.13 -0.63", "B -1.95 -1.98 -0.74", "N -0.71 -2.74 -0.86"], "landing_from_above": ["Pt -0.63 1.80 2.15", "B -0.62 0.32 0.17", "N 0.63 -0.37 0.06", "B -1.91 2.54 0.17", "N -0.63 1.80 0.15", "N -1.88 3.98 0.06", "B 1.88 -3.97 -0.03", "B 0.63 -1.81 0.02", "N 1.88 -2.53 -0.02", "B 1.88 0.36 0.04", "N 3.13 -0.36 -0.01", "B 0.66 2.54 0.18", "N 1.89 1.80 0.06", "N 0.63 3.98 0.07", "B 3.13 -1.81 -0.02", "B 4.38 0.36 -0.02", "B 3.13 2.53 0.02", "N -4.38 -0.36 -0.02", "N -3.13 -2.53 -0.02", "B -3.13 0.36 0.03", "N -1.88 -0.37 0.05", "N -3.14 1.80 0.05", "B -0.62 -3.97 -0.01", "B -1.88 -1.81 0.01", "N -0.62 -2.53 0.01"], "landing_from_below": ["Pt -0.62 1.80 -2.15", "B -0.62 0.32 -0.17", "N 0.63 -0.37 -0.05", "B -1.91 2.54 -0.17", "N -0.62 1.80 -0.15", "N -1.88 3.98 -0.06", "B 1.88 -3.97 0.02", "B 0.63 -1.81 -0.01", "N 1.88 -2.53 0.02", "B 1.88 0.36 -0.03", "N 3.13 -0.36 0.02", "B 0.66 2.54 -0.17", "N 1.89 1.80 -0.05", "N 0.63 3.98 -0.05", "B 3.13 -1.81 0.03", "B 4.38 0.36 0.03", "B 3.13 2.53 -0.01", "N -4.38 -0.36 0.01", "N -3.13 -2.53 0.02", "B -3.13 0.36 -0.04", "N -1.88 -0.37 -0.06", "N -3.14 1.80 -0.06", "B -0.62 -3.97 0.01", "B -1.88 -1.81 -0.02", "N -0.62 -2.53 -0.01"], "top_of_the_path": ["Pt 0.36 -0.25 1.04", "B -1.42 0.31 1.89", "N -0.86 1.43 2.41", "B -1.85 2.59 0.48", "N -0.61 2.14 1.09", "N -1.84 3.95 -0.01", "B 1.91 -4.02 -0.15", "B 0.66 -1.98 0.34", "N 1.91 -2.59 0.03", "B 2.08 0.44 0.58", "N 3.20 -0.36 0.19", "B 0.71 2.62 0.62", "N 1.99 1.90 0.55", "N 0.68 3.97 0.10", "B 3.15 -1.82 0.02", "B 4.44 0.35 -0.01", "B 3.20 2.56 0.14", "N -4.37 -0.40 0.04", "N -3.12 -2.59 0.07", "B -3.20 0.31 0.47", "N -2.13 -0.55 1.05", "N -3.08 1.77 0.38", "B -0.62 -4.04 -0.05", "B -1.91 -1.94 0.48", "N -0.65 -2.64 0.28"]}, "run_times": ["relaxation with r²SCAN+rVV10 in our DFT code (2 atoms): 4 s on 8 vCPUs (AMD EPYC).", "starting structures, relaxed by the learned potential PET-MAD-S 1.6 (72 atoms): 128 s on 4 vCPUs (AMD EPYC).", "r²SCAN+rVV10 relaxations in our DFT code, with searches for lower electronic states, 21 runs (72 to 73 atoms): 30 to 300 s each on 16 vCPUs (AMD EPYC).", "a search for resting places and paths, by the learned potential PET-MAD-S 1.6 (73 atoms): 1,556 s on 8 vCPUs (Intel Xeon).", "r²SCAN+rVV10 climbing elastic band in our DFT code, with a search for lower electronic states at its top, 7 runs (73 atoms): 264 to 734 s each on 16 vCPUs (AMD EPYC, Intel Xeon).", "single points in our DFT code, with searches for lower electronic states, by r²SCAN+rVV10, rev-vdW-DF2, RPBE, 5 runs (1 to 73 atoms): 80 to 229 s each on 16 vCPUs (AMD EPYC, Intel Xeon).", "HSE06+rVV10 single point in our DFT code, started from r²SCAN+rVV10's, with searches for lower electronic states, 5 runs (1 to 73 atoms): 20 to 45 s each on one H200.", "single points in our DFT code, with searches for lower electronic states, by r²SCAN+rVV10 (72 atoms): 129 s on 16 vCPUs (AMD EPYC).", "r²SCAN+rVV10 relaxation of the solid metal in our DFT code (1 atoms): 10 s on 8 vCPUs (AMD EPYC)."]}